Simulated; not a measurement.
{"formula": "Cs2In6Ge3Te14", "space_group": "P-3m1", "property": "Bader charges", "method": {"name": "r²SCAN+rVV10, with Bader's analysis of the density", "program": "our DFT code", "known_error": "In our tests on over 100 crystals, our DFT code's and VASP's mean charges of an element differed by 0.01 e in the median, and by about 0.3 e at most, in perchlorates, where our DFT code's match a calculation with all the electrons."}, "notes": ["Sites are numbered by element in the order of the structure's list, and are given only where an element's atoms differ by 0.05 e or more.", "A Bader charge is not an oxidation state: in a salt it's usually smaller, and in an alloy it also counts how the atoms share the space.", "Our own script averages the atoms' charges, and gives any maximum of the density on a bond between two like atoms of a non-metal or metalloid to those atoms.", "The values leave out spin–orbit coupling.", "The remaining notes are on the crystal's structure and ground state.", "Without spin–orbit coupling, a narrow gap in r²SCAN+rVV10 of a compound of Sb, Te, Hg or Tl can be too wide as well as too narrow."], "values": {"mean_charges_e": {"Cs": 0.84, "In": 0.79, "Ge": 0.39, "Te": -0.54}, "charges_of_unlike_sites_e": {"Ge1": 0.5, "Ge2": 0.34}, "mean_basin_volumes_Å3": {"Cs": 45.3, "In": 23.6, "Ge": 20.2, "Te": 46.3}}, "structure": {"cell": {"a": 8.583, "c": 14.754}, "sites": [["Cs", "2d", "1/3", "2/3", 0.3569], ["In", "6i", 0.1615, 0.8385, 0.806], ["Ge", "1a", 0, 0, 0], ["Ge", "2c", 0, 0, 0.4174], ["Te", "2d", "1/3", "2/3", 0.8854], ["Te", "6i", 0.1709, 0.8291, 0.6179], ["Te", "6i", 0.1747, 0.8253, 0.1123]], "relaxed_in": "r²SCAN+rVV10", "starting_structure": "a measured one from the Crystallography Open Database"}, "ground_state": {"method": "r²SCAN+rVV10", "program": "our DFT code", "energy_above_hull_meV_per_atom": 0, "magnetic_order": "none"}, "run_times": {"this_property": ["Our DFT code, r²SCAN+rVV10 single point with Bader charges (25 atoms, 75 k-points): 28 s on 16 vCPUs (AMD EPYC)."]}}